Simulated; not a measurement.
{"formula": "TmB2C2", "space_group": "P4/mbm", "property": "plasma frequency and Fermi velocity", "method": {"name": "r²SCAN", "program": "Our DFT code and BoltzTraP2 26.3.1", "known_error": "In our tests on 28 metals, its plasma frequencies missed the measured ones by 13% in the median and were mostly too high, most of all in the magnets Fe and FeSn, at 1.7 and 2.6 times the measured."}, "notes": ["BoltzTraP2 interpolated the bands from 210 irreducible k-points. The sums over the Fermi surface are at 300 K, without spin–orbit coupling. The plasma frequency is Drude's, unscreened. All electrons are taken to have one mean free path λ, which isn't calculated. Correlations that make electrons heavier are left out.", "The remaining notes are on the crystal's structure and ground state.", "Tm is calculated as trivalent, with its 4f electrons held in the core, so their moment and levels are left out. Its PAW file is pslibrary's, regenerated with an added f projector that was set by agreement with VASP."], "structure": {"cell": {"a": 5.309, "c": 3.472}, "sites": [["Tm", "2a", 0, 0, 0], ["B", "4h", 0.1359, 0.6359, 0.5], ["C", "4h", 0.3373, 0.8373, 0.5]], "relaxed_in": "r²SCAN", "starting_structure": "a measured one from the Crystallography Open Database"}, "values": {"plasma_frequency_eV": 5.27, "rms_fermi_velocity_1e5_m_per_s": 7.88, "resistivity_times_mean_free_path_1e-16_ohm_m2": 15.2, "lowest_plasma_frequency_eV": 5.11, "highest_plasma_frequency_eV": 5.36, "resistivity_times_mean_free_path_along_best_axis_1e-16_ohm_m2": 14.6, "resistivity_times_mean_free_path_along_worst_axis_1e-16_ohm_m2": 15.5}, "ground_state": {"method": "r²SCAN", "program": "our DFT code", "energy_above_hull_meV_per_atom": 0, "magnetic_order_without_4f_moments": "none"}, "notes_on_the_results": {"notes": ["The plasma frequency is 5.36 eV in the ab plane and 5.11 along c, with a root mean square of 5.27.", "The resistivity times λ is 15.5 × 10⁻¹⁶ Ω m² in the ab plane and 14.6 along c, with a harmonic mean of 15.2."]}, "run_times": {"this_property": ["Our DFT code, r²SCAN single point with band energies (10 atoms, 432 k-points, bands at 90 k-points): 8 s on 4 vCPUs (AMD EPYC).", "Our DFT code, r²SCAN single point with band energies, 2 runs (10 atoms, 432 k-points): 7 s (bands at 210 k-points) and 7 s (bands at 320 k-points) on 16 vCPUs (AMD EPYC).", "BoltzTraP2, band interpolation and Boltzmann transport, 2 runs (10 atoms, 2 bands): 8 s (90 irreducible k-points) and 9 s (210 irreducible k-points) on 4 vCPUs (AMD EPYC).", "Together these used 5.4 vCPU-minutes."]}}